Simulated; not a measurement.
{"property": "adsorption energy", "adsorbate": "Ta(NMe2)5", "adsorbate_name": "pentakis(dimethylamido)tantalum", "adsorbate_formula": "C10H30N5Ta", "surface": "θ-TaN(0001), with a full layer of NH in the places of the next N", "series": ["Adsorption of Ta(NMe2)5 on NHx-ended nitrides, changing the nitride"], "definition": "The energy of the slab with one adsorbate, less those of the relaxed clean slab and the free adsorbate, so that a negative one means binding. It has no zero-point, thermal or spin–orbit term.", "method": "Plane-wave PAW DFT, with a dipole correction and Gaussian smearing of 0.2 eV, extrapolated to none. r²SCAN+rVV10 relaxed the slabs at a cutoff of 570 eV with a shifted 2×2 mesh, and their energies are single points with a shifted 3×3 mesh. rev-vdW-DF2 and vdW-DF2 each relaxed the lowest structure and its references again, with no search of its own (so a looser form may be lower in it) and with the slab scaled to its own lattice, at 510 eV (570 for vdW-DF2). The free adsorbate is in a box, at Γ with 0.01 eV of smearing, relaxed from a conformer that the learned potential OrbMol chose. The DFT code's cutoffs are the middle of a smooth edge, and its single points have its search for lower electronic states. The slab's runs have no spin.", "slab": "The slab was cut from the bulk crystal, with 7 atomic layers, and Ta outermost on both sides. The lowest 3 are held at the bulk's places. Its cell has 48 Ta, 48 N and 12 H, and one adsorbate on one side, which is 1.12 per nm².", "search": "The learned potential PET-MAD with D3 and another learned potential proposed poses from 240 starts and 48 further moves. DFT took a few steps in 10 trials, and went on to relax 3. The search was for the whole molecule, and didn't look for its reactions, whose products may lie much lower. Starts were put in contact, so a barrier may lie between the gas and a structure here.", "known_errors": "This sort of face wasn't checked against measurements. On others r²SCAN+rVV10 mostly bound small adsorbates too strongly, with mean errors of 23% for atoms, radicals and CO on bare metals, 31% for other molecules there and 41% on bare conducting compounds. Against the RPA on its own structures, on Cu, Ru, Mo and TiN, r²SCAN+rVV10 bound molecules more strongly by 0.42 eV on average (44%, in 38 cases), and atoms and radicals by 0.45 eV (12%, in 17). rev-vdW-DF2 did so by 21% and 13%. In 70 random cases, two searches that were at least as thorough as this one differed by over 0.05 eV in five (by up to 1.2 eV, or about 50%), and in a sixth only one of them found a minimum with the molecule whole. So a lower structure is missed in a few per cent or more. In 25 cases, 1.3 to 2 times the area moved the energy by 0.02 eV on average (1%), and 0.19 at most. On ten metallic faces two more held layers moved CO's and O's energies by 0.06 eV on average (2%), and by 0.13 at most.", "notes": ["θ-TaN has the structure of WC, and isn't the usual hexagonal phase, ε. Barrier films are mostly cubic or amorphous. The full, ordered layer is an idealised ending."], "adsorption_energy_eV": {"r²SCAN+rVV10": -1.03, "rev-vdW-DF2": -0.87, "vdW-DF2": -0.93}, "agreement": "The 3 functionals agree on the sign. They span 0.16 eV, or 16% of r²SCAN+rVV10's value.", "log10_of_the_desorption_rate_per_s": {"about": "Only an estimate, which takes the binding energy for the barrier. Its prefactor of 1e16 per second is assumed, and could be off by two or three powers of ten. Each 0.1 eV of error in the energy is about another, and r²SCAN+rVV10 mostly binds too strongly, so the true rate is probably higher, and may lie outside the range. A reaction may come first.", "150 °C": {"r²SCAN+rVV10": 4, "range_over_the_functionals": [4, 6]}, "300 °C": {"r²SCAN+rVV10": 7, "range_over_the_functionals": [7, 8]}}, "in_r²SCAN+rVV10": {"geometry": {"about": "A bond here is a distance within 0.4 Å of the sum of two covalent radii, or 0.3 Å with H.", "binding": "No atom of it is within bonding distance of the surface, and it has no ordinary hydrogen bond.", "pair_that_comes_nearest_to_a_bond_ang": {"adsorbate C to surface H": 2.48}, "height_of_its_lowest_C_over_the_outermost_N_ang": 3.12, "its_most_changed_bonds_free_and_adsorbed_ang": {"Ta–N": [[2.026, 2.036], [2.027, 2.035], [1.985, 1.979], [2.042, 2.047]]}, "largest_move_in_the_slab_but_for_H_ang": {"N": 0.01}, "shortest_distance_to_its_periodic_images_ang": 2.91}, "parts_of_the_energy_eV": {"straining_the_slab": 0.01, "straining_the_adsorbate": 0.04, "between_its_periodic_images_without_the_slab": -0.14, "joining_the_two_in_those_shapes": -0.94}, "rVV10's_term_within_the_whole_eV": -0.87, "bader_charges_e": {"net_on_the_adsorbate's_atoms": -0.01}, "dipole_of_the_free_adsorbate_debye": 0.68, "work_function_clean_and_covered_eV": [2.97, 2.73], "structure": {"about": "In Å, from the slab's nearest atom, with z along the outward normal.", "cell_ang": [[10.15, 0.0, 0.0], [-5.075, 8.79, 0.0], [0.0, 0.0, 35.0]], "adsorbate": ["Ta 1.27 -2.25 3.72", "C -1.45 -3.57 4.01", "N -0.68 -2.60 3.24", "C -1.44 -2.14 2.11", "H -1.77 -4.42 3.39", "H -0.86 -3.96 4.84", "H -2.36 -3.10 4.42", "H -0.88 -1.42 1.52", "H -2.39 -1.67 2.43", "H -1.72 -2.97 1.44", "C 2.86 -4.87 3.55", "N 1.63 -4.19 3.17", "C 0.85 -5.07 2.33", "H 2.63 -5.80 4.10", "H 3.49 -4.24 4.17", "H 3.44 -5.18 2.66", "H -0.02 -4.56 1.92", "H 0.51 -5.96 2.89", "H 1.45 -5.45 1.49", "C 1.69 0.59 2.36", "N 0.91 -0.30 3.19", "C -0.32 0.38 3.57", "H 2.56 0.08 1.95", "H 2.03 1.47 2.92", "H 1.09 0.97 1.51", "H -0.09 1.30 4.14", "H -0.95 -0.26 4.19", "H -0.90 0.70 2.69", "C 1.41 -3.45 6.51", "N 1.27 -2.26 5.70", "C 1.12 -1.08 6.52", "H 1.51 -4.34 5.88", "H 0.54 -3.59 7.16", "H 2.30 -3.39 7.15", "H 1.98 -0.95 7.18", "H 1.02 -0.18 5.91", "H 0.22 -1.15 7.16", "C 3.99 -0.94 4.03", "N 3.22 -1.89 3.25", "C 3.98 -2.33 2.11", "H 3.40 -0.55 4.87", "H 4.89 -1.41 4.43", "H 4.31 -0.08 3.43", "H 4.25 -1.49 1.45", "H 4.92 -2.81 2.42", "H 3.41 -3.05 1.51"], "nearest_atoms_of_the_slab": ["H 0.00 0.00 0.00", "H 2.53 -4.39 0.00", "H -0.03 -5.87 -0.01", "H 2.56 1.48 -0.01", "H -2.56 -4.42 0.00", "H 5.12 -2.95 -0.01", "H 5.09 0.03 0.00", "H 0.03 -2.93 0.00", "H 2.51 -1.45 0.00", "H -2.58 -1.44 -0.01", "H 2.53 -7.33 0.00", "H 0.00 2.94 0.00", "N 2.53 -4.40 -1.01", "N -0.01 0.00 -1.01", "N -0.01 -5.87 -1.02", "N -2.54 -4.40 -1.01", "N 2.54 1.46 -1.02", "N 5.08 -2.94 -1.02", "N 5.07 0.00 -1.01", "N 0.00 -2.93 -1.01", "N -2.55 -1.46 -1.02", "N 2.53 -1.46 -1.01", "N 2.53 -7.33 -1.01", "N -0.01 2.93 -1.01", "Ta 4.22 -1.47 -2.24", "Ta 1.68 -5.86 -2.24", "Ta -0.85 -1.47 -2.24"]}}, "as_the_other_functionals_relaxed_it": {"rev-vdW-DF2": {"lattice_longer_by_percent": 0.3, "distance_from_its_C_to_H_ang": 2.55}, "vdW-DF2": {"lattice_longer_by_percent": 2.7, "distance_from_its_H_to_H_ang": 2.16}}, "orbital_levels_from_the_vacuum_eV": {"about": "An empty level within 1.2 eV of the vacuum is left out.", "r²SCAN+rVV10": {"free_adsorbate": {"highest_filled": -4.47}}}, "runs_below": "They are those on the slab with its adsorbate, and any that ran out of memory. The references' had like inputs, and are left out with their warnings. The first steps were stopped after six on purpose, which the DFT code can call a failure.", "run_times": ["run in the DFT code that needed more memory, 2 runs: 96 to 1,503 s each on 8 vCPUs (AMD EPYC).", "relaxations with a learned potential, and not DFT (154 atoms): 72 s on one shared H100.", "search for poses with the learned potential PET-MAD-S 1.6.0 and D3 (154 atoms): 2,473 s on 16 vCPUs (Intel Xeon).", "r²SCAN+rVV10 first steps from several poses in the DFT code, 3 runs (154 atoms): 1,067 to 2,635 s each on 8 vCPUs (AMD EPYC).", "r²SCAN+rVV10 relaxation, 3 runs (154 atoms): 935 to 1,078 s each on 8 vCPUs (AMD EPYC, Intel Xeon).", "r²SCAN+rVV10 single point, 2 runs (154 atoms): 504 to 857 s each on 16 vCPUs (AMD EPYC, Intel Xeon).", "rev-vdW-DF2 relaxation (154 atoms): 479 s on 8 vCPUs (AMD EPYC).", "rev-vdW-DF2 single point (154 atoms): 225 s on 16 vCPUs (Intel Xeon).", "vdW-DF2 relaxation (154 atoms): 1,511 s on 8 vCPUs (Intel Xeon).", "vdW-DF2 single point (154 atoms): 170 s on 16 vCPUs (AMD EPYC)."]}